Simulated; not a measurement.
{"property": "core-level binding energies and their shifts (XPS)", "molecule": "NbF5", "molecule_name": "niobium pentafluoride", "structure_from": "One conformer of a single free molecule, which r²SCAN+rVV10 in our DFT code relaxed from the learned potential OrbMol's. Some such vapours are largely dimers, and some of these compounds may never have been made.", "series": ["Core levels of compounds of Nb, as free molecules, changing the ligands", "Core levels of the compounds MF5, as free molecules, changing the central atom M"], "definition": "A binding energy is the energy that takes one electron out of that atom's core shell, with the other electrons relaxed and the nuclei held, as in the main line of an X-ray photoelectron spectrum (XPS). It counts from the vacuum level. A shift is this line less the other, so that a positive one is a higher binding energy. Its initial-state part is the change in the depth of the shell's Kohn–Sham level without a hole, and its final-state part is the rest, which is negative where the hole is better screened. Satellites, multiplets and vibrations are left out.", "method": "Plane-wave PAW DFT in VASP 6.6.1, in r²SCAN, HSE06, RPBE and PBEsol, all on that one structure, with a cutoff of 450 eV, real-space projectors, Gaussian smearing of 0.05 eV and a cube 14 Å wide, with the Coulomb kernel cut off. The PAW files are Nb_sv and F. Each energy is the difference of two self-consistent total energies, with and without the hole (ΔSCF). The hole is spherical and has no spin, and the rest of the core is frozen. The runs have no spin. The electron leaves the molecule. With a hole the bands' fillings are held, with few or no empty bands, so VASP's warnings of too few bands and of their order are expected. The energy is minimised until a step gains under 3 meV, or for at most 40 steps (twice, if those still gain over 30), in PBEsol from the ground state's orbitals, and then in each other functional from the last one's. That aims at the state which grows out of the ground state, though where the hole pulls an empty level down, electrons can drift into it. Charges are Bader's, from critic2, and count the hole's own. They're only a rough guide to a shift, since a hole makes its atom's basin swell, and the border between two atoms of one element moves easily.", "scale": "The calculation gives only differences, so each functional is made to match one measured line of each element, which no shift depends on: Nb 3d5/2 at 202.3 eV from the Fermi level in niobium (as given by the X-Ray Data Booklet), with HSE06 made to match r²SCAN on NbCl5 gas instead; F 1s at 694.31 eV in HF gas (as given by Beach, 1985). ", "known_errors": "Our lab check was on free molecules. r²SCAN missed 90 measured shifts between two gases or two atoms of one by 0.14 eV on average, or 7% of their mean size (HSE06 by 0.16 eV, RPBE by 0.21 eV and PBEsol by 0.17 eV), and by 0.8 at most, and had the right sign in 86 of the 86 of 0.2 eV or more. That met our own marks. It didn't cover all of this molecule's elements. A transition metal's own line in a compound is less sure: r²SCAN missed 6 measured shifts of Ti, Cr, Fe and Co between gases by 0.45 eV on average, or 18% (HSE06 by 0.30 eV). The scale of Nb is set in a metallic crystal, and carries over to other materials less well. On such scales r²SCAN's binding energies of gases were off from measurements by -0.1 to +0.1 eV for Sn, -1.2 to -0.3 eV for Ti, -1.1 to -0.3 eV for Cr, +0.3 to +0.4 eV for Fe and +0.2 to +0.9 eV for Co (at most 0.3%), and no other element was tested. A distance between such a line and another element's has that error too, and shifts between like compounds should be surer. On the molecules by which we chose the PAW files, r²SCAN's shifts differed on average from those of all-electron PySCF, whose whole core relaxes, by 0.12 eV for Nb (5%; 2 molecules; 0.08 eV in the final-state part alone) and 0.03 eV for F (3%; 8 molecules; 0.01 eV in the final-state part alone). A line also depends on its structure: bonds 0.02 Å shorter moved one molecule's Hf 4f by 0.22 eV.", "second_code": "PySCF repeated the shifts on the same structures, also with a spherical hole that has no spin, but always in the line's own shell, and with the whole core relaxed. Its r²SCAN has all electrons, scalar relativity (X2C), and Dyall's triple-zeta basis, with its core functions on the hole's atom. That missed 84 of our check's measured shifts by 0.14 eV on average, or 7%, where VASP's r²SCAN missed them by 0.13.", "lines": [{"line": "Nb 3d5/2", "atom": "Nb1", "which_is": "Nb bonded to 5 F", "atoms_like_it_with_itself": 1, "bond_lengths_ang": {"F": [1.84, 1.84, 1.84, 1.87, 1.87]}, "binding_energy_eV": {"r²SCAN": 217.11, "HSE06": 217.36, "RPBE": 216.5, "PBEsol": 216.51}, "shifts": [{"from": "free NbCl5's Nb bonded to 5 Cl", "eV": {"r²SCAN": 2.4, "HSE06": 2.65, "RPBE": 2.32, "PBEsol": 2.37}, "initial-state_part_in_r²SCAN_eV": 0.72, "final-state_part_in_r²SCAN_eV": 1.68}], "that_shift_in_PySCF": {"eV": {"r²SCAN": 2.28}}, "in_r²SCAN": {"bader_charge_without_and_with_the_hole_e": [3.04, 3.0]}}, {"line": "F 1s", "atom": "F2", "which_is": "F bonded to Nb", "atoms_like_it_with_itself": 2, "bond_lengths_ang": {"Nb": [1.87]}, "binding_energy_eV": {"r²SCAN": 692.44, "HSE06": 692.47, "RPBE": 692.22, "PBEsol": 692.44}, "shifts": [{"from": "free HF's F bonded to H", "eV": {"r²SCAN": -1.87, "HSE06": -1.84, "RPBE": -2.09, "PBEsol": -1.87}, "initial-state_part_in_r²SCAN_eV": 0.52, "final-state_part_in_r²SCAN_eV": -2.39}], "that_shift_in_PySCF": {"eV": {"r²SCAN": -1.85}}, "in_r²SCAN": {"bader_charge_without_and_with_the_hole_e": [-0.63, 0.06]}}, {"line": "F 1s", "atom": "F3", "which_is": "F bonded to Nb", "atoms_like_it_with_itself": 3, "bond_lengths_ang": {"Nb": [1.84]}, "binding_energy_eV": {"r²SCAN": 693.27, "HSE06": 693.32, "RPBE": 693.05, "PBEsol": 693.24}, "shifts": [{"from": "free HF's F bonded to H", "eV": {"r²SCAN": -1.04, "HSE06": -0.99, "RPBE": -1.26, "PBEsol": -1.06}, "initial-state_part_in_r²SCAN_eV": 1.34, "final-state_part_in_r²SCAN_eV": -2.38}], "that_shift_in_PySCF": {"eV": {"r²SCAN": -1.02}}, "in_r²SCAN": {"bader_charge_without_and_with_the_hole_e": [-0.6, 0.08]}}], "agreement_of_the_functionals": {"shifts_whose_sign_they_agree_on": 3, "shifts_whose_sign_they_disagree_on": 0, "their_mean_span": "0.28 eV, or 16% of the shifts' mean size"}, "structure": {"about": "In Å. The atoms with lines are numbered.", "atoms": ["Nb1 0.00 0.00 0.00", "F2 0.65 -0.68 -1.62", "F3 -0.36 -1.71 0.58", "F -0.65 0.68 1.62", "F 1.64 0.76 0.34", "F -1.28 0.95 -0.92"]}, "run_times": ["a molecule's ground state and core hole in PySCF, in r²SCAN, 3 runs (6 atoms): 64 to 83 s each on 16 vCPUs (AMD EPYC, Intel Xeon)."]}